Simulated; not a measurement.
{"formula": "SrPt2ZnAl", "space_group": "I-4m2", "property": "vacancy", "of": {"defect": "Sr vacancy", "charge": 0}, "method": {"name": "r²SCAN supercell, relaxed in a fixed cell", "program": "dft", "known_error": "In 25 pure metals the vacancy's energy was 0.3 eV from the measured one on average and up to 1.1 eV off; no alloy or metallic compound was checked, and of magnetic compounds only two oxides, whose O vacancies were 0.3 and 0.9 eV too high."}, "notes": ["It is in a supercell of 50 atoms that repeats every 9.4 Å.", "In the compound the chemical potential of Sr is at most its element's, and wherever it is lower, the vacancy costs less by as much.", "The values leave out spin–orbit coupling."], "values": {"formation_energy_with_its_atom_put_in_its_element_eV": 3.74, "the_same_with_no_atom_moved_eV": 3.84, "element_as": "fcc Sr (space group Fm-3m, ferromagnetic in r²SCAN, unlike the real metal; the moments lower that metal by about 8 meV per Sr atom)", "change_of_net_moment_muB": 0.0}, "structure": {"cell": {"a": 4.193, "c": 11.228}, "sites": [["Sr", "2a", 0, 0, 0], ["Pt", "4e", 0, 0, 0.3781], ["Zn", "2c", 0, 0.5, 0.25], ["Al", "2d", 0, 0.5, 0.75]], "relaxed_in": "r²SCAN", "starting_structure": "a calculated one from the Alexandria database"}, "ground_state": {"method": "r²SCAN", "program": "dft", "energy_above_hull_meV_per_atom": 22, "magnetic_order": "none"}, "notes_on_the_results": {"notes": ["Relaxing moves the nearest atoms: 8 Pt by 0.01 Å inwards on average; 4 Zn by 0.05 Å inwards; 4 Al by 0.08 Å inwards.", "A learned potential (PET-OMat) gave DFT its first guess, and found no other low minimum by pushing the atoms around this vacancy."]}, "run_times": {"this_property": ["The learned potential PET-OMat, relaxations of a supercell with a vacancy (49 atoms, 1 defect position): 35 s on 16 vCPUs (AMD EPYC).", "r²SCAN relaxation in a fixed cell, 2 runs (18 k-points, 4 steps): 30 s (50 atoms) and 33 s (49 atoms) on 16 vCPUs (AMD EPYC).", "r²SCAN single point, 5 runs: from 24 s (5 atoms, 1,750 k-points) to 2.7 min (49 atoms, 175 k-points) on 16 vCPUs (AMD EPYC), summing to 5.3 min.", "r²SCAN single point (5 atoms, 180 k-points): 27 s on 4 vCPUs (Intel Xeon).", "Together these used 1.9 vCPU-hours.", "Its runs, timed or not, include those on the perfect crystal, but not any shared ones behind its element's energy."]}}